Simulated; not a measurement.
{"formula": "Ca5Zn2Sn", "space_group": "I4/mcm", "property": "magnetic moments under pressure", "method": {"name": "r²SCAN, from cells of slightly less and more volume with the shape and atoms relaxed, at 0 K", "program": "dft", "known_error": "In our tests of r²SCAN on three strongly magnetic metals, the net moment's fall with pressure was within 12% of the measured one in two of them, but three times too small in YFe₂, and in 29 crystals whose d ln m/d ln V was 1 or more, another meta-GGA found no magnetic order in half, and typically differed by a factor of two in the rest."}, "notes": ["The values leave out spin–orbit coupling."], "caution": "The crystal's structure or ground state is in some doubt; see the notes after the results.", "structure": {"cell": {"a": 7.957, "c": 15.106}, "sites": [["Ca", "4c", 0, 0, 0], ["Ca", "16l", 0.1773, 0.6773, 0.1428], ["Zn", "8h", 0.3902, 0.8902, 0], ["Sn", "4a", 0, 0, 0.25]], "relaxed_in": "r²SCAN", "starting_structure": "a calculated one from the Alexandria database"}, "values": {"log_moment_slope_with_log_volume": -1.85, "hydrostatic_bulk_modulus_GPa": 32.6}, "ground_state": {"method": "r²SCAN", "program": "dft", "energy_above_hull_meV_per_atom": 8, "magnetic_order": "ferromagnetic", "kind_of_order_is_decided_in_this_method": false}, "notes_on_the_results": {"notes": ["With 2% less and more volume (steps of 0.02 in ln V), and the shape and atoms relaxed, in the same magnetic order, the pressure changes by +0.68 and −0.63 GPa, which is a bulk modulus of 32.6 GPa. Each 1% of volume changes a by 0.28% and c by 0.45%.", "The integral of the spin density's size, which is 0.07 μB per atom, changes by +3.92% when squeezed and by −3.49% when stretched, so d ln m/d ln V is −1.85. The net moment changes by +0.022 and −0.020 μB per formula unit.", "The remaining notes are on the crystal's structure and ground state.", "The magnetic order is undecided, since the lowest states are too close to rank with confidence. DFT often gives a metal weak moments that the real one lacks, so this one's may not be real."]}, "run_times": {"this_property": ["r²SCAN relaxation in a fixed cell, 7 runs (16 atoms, 200 k-points, spin-polarised): from 21 s (1 step) to 1.7 min (4 steps) on 16 vCPUs, summing to 7.6 min."]}}